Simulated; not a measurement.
{"formula": "Na2UTeO7", "space_group": "Ama2", "property": "infrared spectrum", "method": {"name": "r²SCAN, from the harmonic vibrations at Γ and the Born charges", "program": "dft", "known_error": "In our tests of r²SCAN on 200 measured infrared and Raman lines of 41 crystals, half of the frequencies were within 1.6% and nine in ten within 7%, soft ones worst, but no intensity was compared with a measurement."}, "notes": ["By symmetry, the optical modes are 13A2, seen in Raman spectra alone; and 17A1 + 14B1 + 19B2, seen in both Raman and infrared spectra.", "Only a few kinds of bond are examined in naming a mode's motion, so it may also stretch others.", "The lines are at their harmonic, transverse frequencies. Stability away from Γ wasn't calculated. Intensities are areas, averaged over directions and for a mole of the formula as it's written. A relative one has the largest as 100, and is null where symmetry forbids the line. Brackets give the direction of the field that is absorbed. Only the main shares of the kinetic energy are given.", "In our test on UO₂F₂, two programs' U–O stretches differed by 5 to 7%.", "The values leave out spin–orbit coupling.", "The remaining notes are on the crystal's structure and ground state.", "Where empty 5f levels set the gap, that in r²SCAN can be far narrower than a hybrid functional's, and we haven't tested it against measurement.", "With spin–orbit coupling a gap in r²SCAN is usually too narrow, so it needn't be nearer the real one than the gap without."], "caution": "Some of these results are doubtful; see the notes after them.", "structure": {"cell": {"a": 7.534, "b": 10.406, "c": 7.531}, "sites": [["Na", "4a", 0, 0, 0], ["Na", "4b", 0.25, 0.2305, 0.2621], ["U", "4b", 0.25, 0.2373, 0.75], ["Te", "4a", 0, 0, 0.5188], ["O", "4b", 0.25, 0.0532, 0.5262], ["O", "4b", 0.25, 0.1474, 0.964], ["O", "4b", 0.25, 0.3279, 0.5401], ["O", "8c", 0.0175, 0.371, 0.1955], ["O", "8c", 0.0457, 0.3786, 0.8363]], "relaxed_in": "r²SCAN", "starting_structure": "a calculated one from the Materials Project"}, "values": {"infrared_active_lines": 50, "strongest_line_cm-1": 665, "its_intensity_km_per_mol": 1079, "total_intensity_km_per_mol": 8229, "highest_polar_longitudinal_frequency_cm-1": 852, "lines": [{"frequency_cm-1": 73, "symmetry": "A1 (∥ c)", "relative_intensity": 2, "raman_active": true, "kinetic_energy": "Na 57%, U 29%"}, {"frequency_cm-1": 79, "symmetry": "A2", "relative_intensity": null, "raman_active": true, "kinetic_energy": "Na 72%, U 19%"}, {"frequency_cm-1": 88, "symmetry": "B2 (∥ b)", "relative_intensity": 0, "raman_active": true, "kinetic_energy": "U 68%, Na 17%"}, {"frequency_cm-1": 91, "symmetry": "B1 (∥ a)", "relative_intensity": 2, "raman_active": true, "kinetic_energy": "Na 94%"}, {"frequency_cm-1": 100, "symmetry": "A2", "relative_intensity": null, "raman_active": true, "kinetic_energy": "U 57%, Na 30%"}, {"frequency_cm-1": 106, "symmetry": "B2 (∥ b)", "relative_intensity": 0, "raman_active": true, "kinetic_energy": "O 49%, Na 38%"}, {"frequency_cm-1": 110, "symmetry": "A1 (∥ c)", "relative_intensity": 10, "raman_active": true, "kinetic_energy": "U 49%, Na 36%"}, {"frequency_cm-1": 120, "symmetry": "B2 (∥ b)", "relative_intensity": 9, "raman_active": true, "kinetic_energy": "Na 60%, O 27%"}, {"frequency_cm-1": 128, "symmetry": "A2", "relative_intensity": null, "raman_active": true, "kinetic_energy": "O 49%, Te 46%"}, {"frequency_cm-1": 128, "symmetry": "B1 (∥ a)", "relative_intensity": 2, "raman_active": true, "kinetic_energy": "O 76%"}, {"frequency_cm-1": 140, "symmetry": "B2 (∥ b)", "relative_intensity": 0, "raman_active": true, "kinetic_energy": "O 83%"}, {"frequency_cm-1": 148, "symmetry": "B1 (∥ a)", "relative_intensity": 1, "raman_active": true, "kinetic_energy": "Te 44%, O 28%, U 16%"}, {"frequency_cm-1": 159, "symmetry": "A1 (∥ c)", "relative_intensity": 0, "raman_active": true, "kinetic_energy": "Na 45%, U 22%, Te 17%"}, {"frequency_cm-1": 167, "symmetry": "B1 (∥ a)", "relative_intensity": 0, "raman_active": true, "kinetic_energy": "O 55%, Te 37%"}, {"frequency_cm-1": 173, "symmetry": "A1 (∥ c)", "relative_intensity": 10, "raman_active": true, "kinetic_energy": "Na 56%, O 19%"}, {"frequency_cm-1": 176, "symmetry": "B1 (∥ a)", "relative_intensity": 0, "raman_active": true, "kinetic_energy": "Na 84%"}, {"frequency_cm-1": 180, "symmetry": "B2 (∥ b)", "relative_intensity": 0, "raman_active": true, "kinetic_energy": "Na 85%"}, {"frequency_cm-1": 186, "symmetry": "B2 (∥ b)", "relative_intensity": 6, "raman_active": true, "kinetic_energy": "Na 47%, O 43%"}, {"frequency_cm-1": 187, "symmetry": "A2", "relative_intensity": null, "raman_active": true, "kinetic_energy": "Na 77%, O 20%"}, {"frequency_cm-1": 196, "symmetry": "A1 (∥ c)", "relative_intensity": 0, "raman_active": true, "kinetic_energy": "Na 62%, O 26%"}, {"frequency_cm-1": 199, "symmetry": "B1 (∥ a)", "relative_intensity": 2, "raman_active": true, "kinetic_energy": "Na 82%"}, {"frequency_cm-1": 207, "symmetry": "B2 (∥ b)", "relative_intensity": 4, "raman_active": true, "kinetic_energy": "Na 42%, O 27%, U 16%"}, {"frequency_cm-1": 212, "symmetry": "B2 (∥ b)", "relative_intensity": 23, "raman_active": true, "kinetic_energy": "Na 69%, O 16%"}, {"frequency_cm-1": 222, "symmetry": "B1 (∥ a)", "relative_intensity": 0, "raman_active": true, "kinetic_energy": "O 73%, Te 24%"}, {"frequency_cm-1": 225, "symmetry": "A2", "relative_intensity": null, "raman_active": true, "kinetic_energy": "O 71%"}, {"frequency_cm-1": 229, "symmetry": "A1 (∥ c)", "relative_intensity": 3, "raman_active": true, "kinetic_energy": "O 84%"}, {"frequency_cm-1": 242, "symmetry": "A1 (∥ c)", "relative_intensity": 0, "raman_active": true, "kinetic_energy": "O 98%"}, {"frequency_cm-1": 259, "symmetry": "B2 (∥ b)", "relative_intensity": 14, "raman_active": true, "kinetic_energy": "O 96%"}, {"frequency_cm-1": 260, "symmetry": "A2", "relative_intensity": null, "raman_active": true, "kinetic_energy": "O 98%"}, {"frequency_cm-1": 265, "symmetry": "A1 (∥ c)", "relative_intensity": 6, "raman_active": true, "kinetic_energy": "O 85%"}, {"frequency_cm-1": 276, "symmetry": "B1 (∥ a)", "relative_intensity": 49, "raman_active": true, "kinetic_energy": "O 84%"}, {"frequency_cm-1": 279, "symmetry": "B2 (∥ b)", "relative_intensity": 0, "raman_active": true, "kinetic_energy": "Te 68%, O 28%"}, {"frequency_cm-1": 293, "symmetry": "B1 (∥ a)", "relative_intensity": 0, "raman_active": true, "kinetic_energy": "O 99%"}, {"frequency_cm-1": 300, "symmetry": "B2 (∥ b)", "relative_intensity": 0, "raman_active": true, "kinetic_energy": "O 80%"}, {"frequency_cm-1": 310, "symmetry": "B1 (∥ a)", "relative_intensity": 88, "raman_active": true, "kinetic_energy": "O 72%, Te 26%"}, {"frequency_cm-1": 311, "symmetry": "B2 (∥ b)", "relative_intensity": 37, "raman_active": true, "kinetic_energy": "O 81%"}, {"frequency_cm-1": 314, "symmetry": "A1 (∥ c)", "relative_intensity": 8, "raman_active": true, "kinetic_energy": "O 89%"}, {"frequency_cm-1": 316, "symmetry": "A2", "relative_intensity": null, "raman_active": true, "kinetic_energy": "O 88%"}, {"frequency_cm-1": 353, "symmetry": "A2", "relative_intensity": null, "raman_active": true, "kinetic_energy": "O 85%"}, {"frequency_cm-1": 357, "symmetry": "A1 (∥ c)", "relative_intensity": 2, "raman_active": true, "kinetic_energy": "O 98%"}, {"frequency_cm-1": 380, "symmetry": "B1 (∥ a)", "relative_intensity": 45, "raman_active": true, "kinetic_energy": "O 89%"}, {"frequency_cm-1": 389, "symmetry": "A2", "relative_intensity": null, "raman_active": true, "kinetic_energy": "O 97%"}, {"frequency_cm-1": 401, "symmetry": "A1 (∥ c)", "relative_intensity": 6, "raman_active": true, "kinetic_energy": "O 95%"}, {"frequency_cm-1": 408, "symmetry": "A2", "relative_intensity": null, "raman_active": true, "kinetic_energy": "O 83%, Te 16%"}, {"frequency_cm-1": 418, "symmetry": "B2 (∥ b)", "relative_intensity": 2, "raman_active": true, "kinetic_energy": "O 86%"}, {"frequency_cm-1": 431, "symmetry": "A1 (∥ c)", "relative_intensity": 12, "raman_active": true, "kinetic_energy": "O 74%, Te 21%"}, {"frequency_cm-1": 443, "symmetry": "B2 (∥ b)", "relative_intensity": 31, "raman_active": true, "kinetic_energy": "O 84%"}, {"frequency_cm-1": 473, "symmetry": "A1 (∥ c)", "relative_intensity": 12, "raman_active": true, "kinetic_energy": "O 100%"}, {"frequency_cm-1": 495, "symmetry": "B2 (∥ b)", "relative_intensity": 22, "raman_active": true, "kinetic_energy": "O 83%, Te 16%"}, {"frequency_cm-1": 614, "symmetry": "B1 (∥ a)", "relative_intensity": 26, "raman_active": true, "kinetic_energy": "O 100%", "motion": "stretches Te–O"}, {"frequency_cm-1": 630, "symmetry": "B1 (∥ a)", "relative_intensity": 20, "raman_active": true, "kinetic_energy": "O 89%", "motion": "stretches Te–O"}, {"frequency_cm-1": 632, "symmetry": "B2 (∥ b)", "relative_intensity": 5, "raman_active": true, "kinetic_energy": "O 99%"}, {"frequency_cm-1": 640, "symmetry": "A2", "relative_intensity": null, "raman_active": true, "kinetic_energy": "O 97%", "motion": "stretches Te–O"}, {"frequency_cm-1": 663, "symmetry": "A1 (∥ c)", "relative_intensity": 61, "raman_active": true, "kinetic_energy": "O 91%", "motion": "stretches Te–O"}, {"frequency_cm-1": 665, "symmetry": "B2 (∥ b)", "relative_intensity": 100, "raman_active": true, "kinetic_energy": "O 90%", "motion": "stretches Te–O"}, {"frequency_cm-1": 668, "symmetry": "A2", "relative_intensity": null, "raman_active": true, "kinetic_energy": "O 94%", "motion": "stretches Te–O"}, {"frequency_cm-1": 716, "symmetry": "A1 (∥ c)", "relative_intensity": 5, "raman_active": true, "kinetic_energy": "O 99%", "motion": "stretches U–O and Te–O"}, {"frequency_cm-1": 733, "symmetry": "B1 (∥ a)", "relative_intensity": 35, "raman_active": true, "kinetic_energy": "O 96%", "motion": "stretches Te–O"}, {"frequency_cm-1": 765, "symmetry": "A1 (∥ c)", "relative_intensity": 79, "raman_active": true, "kinetic_energy": "O 90%", "motion": "stretches U–O"}, {"frequency_cm-1": 774, "symmetry": "B2 (∥ b)", "relative_intensity": 3, "raman_active": true, "kinetic_energy": "O 91%", "motion": "stretches U–O"}, {"frequency_cm-1": 789, "symmetry": "A1 (∥ c)", "relative_intensity": 1, "raman_active": true, "kinetic_energy": "O 97%", "motion": "stretches U–O and Te–O"}, {"frequency_cm-1": 802, "symmetry": "B2 (∥ b)", "relative_intensity": 16, "raman_active": true, "kinetic_energy": "O 96%", "motion": "stretches U–O"}, {"frequency_cm-1": 805, "symmetry": "A2", "relative_intensity": null, "raman_active": true, "kinetic_energy": "O 99%", "motion": "stretches Te–O"}]}, "ground_state": {"method": "r²SCAN", "program": "dft", "energy_above_hull_meV_per_atom": 0, "magnetic_order": "none"}, "notes_on_the_results": {"notes": ["The second strongest line, at 310 cm⁻¹, is 88% as strong as the strongest, so a small error could make them change places.", "The Born charges, as means over directions and each element's atoms, are 1.17 for Na, 5.58 for U, 5.83 for Te and −1.96 for O. A line's dipole needn't follow from the mean Born charges, since their principal values run from −4.36 to −0.84 for O."]}, "run_times": {"this_property": ["r²SCAN DFPT Γ-point phonons, permittivity and Born charges with their ground state (22 atoms, 60 k-points, 160-point k-mesh for the field's response in a reduced basis): 13 min on 16 vCPUs (AMD EPYC)."]}}